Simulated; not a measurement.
{"formula": "LaCo2Ge2", "space_group": "I4/mmm", "property": "electron–phonon coupling and superconductivity", "method": {"name": "An attempt at harmonic phonons and their coupling to the electrons by linear response in r²SCAN, without spin–orbit coupling, and then at the isotropic Eliashberg equations, with an assumed μ* of 0.13, the conventional value (arXiv:cond-mat/9604124), which we take at the phonons' root mean square energy", "program": "dft", "known_error": "In our tests on 39 superconductors it gave 0.3 to 5.5 times the measured transition temperature, and typically 1.3 times, on 20 its λ was typically 1.5 times the value inferred from experiment, and a few metals that hardly superconduct, or don't, got transitions of up to 12 K."}, "notes": ["The remaining notes are on the crystal's structure and ground state.", "r²SCAN can give a metal moments that are too large, or that the real one lacks, and can choose the wrong order."], "caution": "Some of these results are doubtful; see the notes after them.", "structure": {"cell": {"a": 4.141, "c": 10.112}, "sites": [["La", "2a", 0, 0, 0], ["Co", "4d", 0, 0.5, 0.25], ["Ge", "4e", 0, 0, 0.3621]], "relaxed_in": "r²SCAN", "starting_structure": "a calculated one from the Materials Project"}, "values": {"electron_phonon_coupling_lambda": null, "superconducting_temperature_K": null}, "ground_state": {"method": "r²SCAN", "program": "dft", "energy_above_hull_meV_per_atom": 0, "magnetic_order": "antiferromagnetic"}, "notes_on_the_results": {"notes": ["No value is given. The ground state has moments, which a run in PBEsol didn't keep, and this calculation is of the crystal without them.", "The run's numbers follow all the same. They may be far off.", "The DFT code relaxed the crystal again in r²SCAN, where its volume is 2.0% smaller and its cell's proportions change by 7%. Linear response gave its harmonic phonons and their coupling to the electrons, on a mesh that stands for a supercell 11 Å wide. The electrons' smearing of 0.4 eV, with which the phonons were calculated, can hide a weak charge-density wave. For the sums over the Fermi surface, the phonons and their coupling were interpolated onto a much denser mesh.", "Coupling: λ = 0.23, with 0.54 states per eV per atom at r²SCAN's Fermi level. The density of states is averaged over much less than 0.1 eV, and a mean over that range differs from it. The phonons that couple have a logarithmic mean of 15.7 meV and a root mean square of 19.1 meV, so λ⟨ω²⟩ = 83 meV². That product goes inversely as the mass of the atoms that move, so it weighs light atoms most, and compares the strength of scattering only between crystals of like masses. The highest phonon is 34.9 meV.", "Phonons under 15.6 meV give half of λ. By wavevector, the 44% of the zone that couples most strongly gives half. The three lowest of the 15 branches give 39%. By the atoms that move, La gives 0.07, Co gives 0.07 and Ge gives 0.09.", "Transition: the isotropic Eliashberg equations give none down to 0.1 K with an assumed repulsion of μ* = 0.13, or even 0.10.", "The coupling makes the electrons 1 + λ = 1.23 times as heavy, and with that their heat capacity over the temperature is γ = 7.81 mJ/(mol K²) per formula unit. The bands alone give a plasma energy of E = 3.8 eV and a Fermi speed of v = 0.42 × 10⁶ m/s, in the mean over directions. With no isotropic transition, no gap, penetration depth or coherence length is given.", "With an eighth of the points on the mesh for the Fermi surface, λ comes out within 1%. The full mesh's density of states is within 3% of the converged one. The phonons' own mesh wasn't refined. At q = (0.5, 0, 0.5) in the reciprocal axes of the cell that is given, where a distortion would double the primitive cell, the phonons are merely interpolated, so an instability there could be missed.", "The remaining notes are on the crystal's structure and ground state.", "In its magnetic order, a distortion strains the crystal by up to 1.2%, which is averaged out in the structure that is given."]}, "run_times": {"this_property": ["r²SCAN single point, 2 runs (5 atoms): 4 s (128 k-points) and 9 s (1,125 k-points) on 4 vCPUs.", "r²SCAN relaxation (5 atoms, 512 k-points, 6 steps): 11 s on 4 vCPUs (AMD EPYC).", "r²SCAN DFPT electron–phonon coupling with its ground state, Boltzmann resistivity and Eliashberg equations (5 atoms, 432 k-points, 16-point q-mesh, 8,192-point fine k- and q-mesh): 89 min on 16 vCPUs (Intel Xeon).", "Together these used 24 vCPU-hours."]}}